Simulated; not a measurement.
{"formula": "Ba2MgPd2", "space_group": "C2/m", "property": "orbital make-up of the electronic states", "method": {"name": "r²SCAN, with Löwdin's projections of the states", "program": "our DFT code", "known_error": "In our tests on 61 crystals, our DFT code and VASP agreed within 0.05 eV on a centre and 1 point on a share nine times in ten, but another choice of orbitals often changes a share by 10 to 60% of itself, and typically moves a centre by 0.1 eV, or by 0.3 for an early metal's d and 0.7 for a metal's p."}, "notes": ["Our DFT code projects the states on free atoms' orbitals, made orthogonal by Löwdin's method, and our own script averages over energy, so counts and shares are approximate.", "A shell's centre is the mean energy of the middle 80% of its filled states, over all its element's atoms, and its marks are the means around their 10% and 90% points. Its count includes its share of the bonds, so a formally empty shell has one too.", "Energies are from the Fermi level, and states are counted down to −12 eV, or −17 for Ba 5p. A shell may have gaps between its marks, so its centre is a mean and needn't be a level. Weight in a distant band can pull a mark far out, and the centre too.", "Densities of states are of both spins, and are converged to about 5%, except beside narrow peaks and in dips. Those at the Fermi level are averaged over about 0.1 eV, so beside a steep edge they take in its tail.", "The empty d shell of Ba is projected on for the shares, and not for the counts.", "The d shell of Ba is wide enough to take in part of the neighbours' states, so its weight at the Fermi level can be too high.", "These states are calculated without spin–orbit coupling, which would split Ba 5p."], "caution": "Some of these results are doubtful; see the notes after them.", "structure": {"cell": {"a": 13.032, "b": 4.491, "c": 11.638, "beta": 120.89}, "sites": [["Ba", "4i", 0.0157, 0, 0.1813], ["Ba", "4i", 0.1745, 0, 0.6115], ["Mg", "4i", 0.2764, 0, 0.1109], ["Pd", "4i", 0.3683, 0, 0.944], ["Pd", "4i", 0.4899, 0, 0.3721]], "relaxed_in": "r²SCAN", "starting_structure": "a calculated one from the Alexandria database"}, "values": {"filled_shells": {"Ba 5p": {"electrons_per_atom": 6.0, "centre_eV": -14.02, "lower_mark_eV": -14.4, "upper_mark_eV": -13.7}, "Pd 4d": {"electrons_per_atom": 9.7, "centre_eV": -2.75, "lower_mark_eV": -3.3, "upper_mark_eV": -2.1}}, "states_at_the_fermi_level_per_eV_per_atom": 0.49, "mean_states_per_eV_per_atom_in_ranges_from_the_fermi_level": {"−1.5 to 0 eV": 0.4, "−0.3 to 0 eV": 0.48, "0 to 0.3 eV": 0.46, "0 to 1.5 eV": 0.73}, "shares_at_the_fermi_level_percent": {"Ba 5d": 51, "Pd 4d": 8, "the rest": 41}, "states_at_the_fermi_level_per_eV_per_atom_of_its_element": {"Ba 5d": 0.61, "Pd 4d": 0.099}}, "ground_state": {"method": "r²SCAN", "program": "our DFT code", "energy_above_hull_meV_per_atom": 32, "magnetic_order": "none"}, "notes_on_the_results": {"notes": ["Within 1.5 eV of the Fermi level the density of states, per eV and atom and averaged over about 0.1 eV, is highest (1.15) at the upper end of that range. Within 1.5 eV of the Fermi level it is lowest (0.28) at −1.00 eV.", "The rest of the states lies in shells that aren't named, such as most elements' outer s, or in no orbital, as between the atoms. At the Fermi level it is so large that the named shells are a poor description. Most metals' empty p shells aren't projected on, so their neighbours' counts and shares take in part of that weight."]}, "run_times": {"this_property": ["Our DFT code, r²SCAN single point with density of states, 2 runs (10 atoms, 9×9×9 k-mesh, 16×16×16 k-mesh for the density of states): 2.5 min each on 16 vCPUs (AMD EPYC).", "Of these, the runs added for the analysis of the shells (methods run: r²SCAN) used 40 vCPU-minutes.", "Of these, the runs added for the analysis of the Fermi level (methods run: r²SCAN) used 40 vCPU-minutes.", "A calculation may also rest on runs that weren't added for it."]}}